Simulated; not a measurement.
{"formula": "HfPdSn", "space_group": "F-43m", "property": "Seebeck coefficient against doping and temperature", "of": {"carriers": "electrons"}, "method": {"name": "Boltzmann equation at a constant relaxation time, on HSE06's bands with spin–orbit coupling, as our own script fitted them to its levels and r²SCAN's", "program": "The DFT code and BoltzTraP2 26.3.1", "known_error": "In our tests on 16 doped crystals with gaps under 1 eV in r²SCAN, it missed 66 measured coefficients by 20 μV/K in the median, and nine in ten by under 70."}, "notes": ["BoltzTraP2 interpolated the bands from 171 k-points that symmetry leaves distinct, and misses further points near the edges by about 2 meV.", "In an intermetallic compound of a transition metal, HSE06 can make the gap far too wide.", "The undoped values hang on the gap, and the coefficient above all on the assumption that electrons and holes have the same relaxation time. At 300 K they hold only for a perfect crystal, since a real one's defects can outnumber so few carriers. At 300 K the coefficient can be tens of μV/K off, since the sums count no state over 18 kT from the Fermi level.", "Each mass is that of one parabolic band with as many electrons and the same conductivity or Seebeck coefficient. Those are of the electrons alone, and count the undoped crystal's own among them.", "While one sign of carrier conducts, the coefficient depends on how the relaxation time changes with energy, and not on its length. The second set of values has scattering in proportion to the density of states, which in doped crystals missed measurements by more, nearly always falling short, and sometimes had the wrong sign.", "The highest power factor is sought among the dopings of 10¹⁷ to 10²¹ per cm³ that give the coefficient the carriers' own sign, and leave the Fermi level within 0.5 eV of the gap.", "Doping only moves the Fermi level in the static crystal's bands, which is crude at 10²¹ per cm³. Phonon drag and polarons are left out, and whether the crystal can be so doped or so heated isn't calculated.", "The remaining notes are on the crystal's structure and ground state.", "In an intermetallic compound, boride, carbide or silicide of a transition metal, the gap in r²SCAN can be too wide as well as too narrow."], "structure": {"cell": {"a": 6.323}, "sites": [["Hf", "4a", 0, 0, 0], ["Pd", "4c", 0.25, 0.25, 0.25], ["Sn", "4b", 0.5, 0.5, 0.5]], "relaxed_in": "r²SCAN", "starting_structure": "a measured one from the Crystallography Open Database"}, "values": {"net_doping_per_cm3": [1e+18, 1e+19, 1e+20, 1e+21], "seebeck_coefficient_microvolt_per_K": {"300 K": [-520, -324, -144, -38], "600 K": [-421, -410, -222, -74], "900 K": [-90, -290, -269, -106]}, "seebeck_coefficient_with_scattering_by_density_of_states_microvolt_per_K": {"300 K": [-471, -276, -106, -21], "600 K": [-435, -362, -177, -43], "900 K": [-158, -292, -221, -66]}, "conductivity_over_relaxation_time_1e18_per_ohm_m_s": {"300 K": [0.062, 0.62, 6.1, 54], "600 K": [0.084, 0.6, 5.8, 53], "900 K": [0.63, 0.86, 5.7, 51]}, "undoped_seebeck_coefficient_microvolt_per_K": {"300 K": -175, "600 K": -85, "900 K": -56}, "undoped_seebeck_coefficient_with_scattering_by_density_of_states_microvolt_per_K": {"300 K": -434, "600 K": -205, "900 K": -132}, "undoped_conductivity_over_relaxation_time_1e18_per_ohm_m_s": {"300 K": 8.8e-05, "600 K": 0.057, "900 K": 0.62}, "undoped_carriers_of_each_sign_per_cm3": {"300 K": 830000000000000.0, "600 K": 5.5e+17, "900 K": 6.2e+18}, "fermi_level_above_the_conduction_band_bottom_eV": {"300 K": [-0.09, -0.03, 0.05, 0.27], "600 K": [-0.23, -0.12, 0.02, 0.26], "900 K": [-0.26, -0.21, -0.04, 0.25]}, "conductivity_mass_in_electron_masses": {"300 K": [0.45, 0.45, 0.46, 0.53], "600 K": [0.47, 0.48, 0.48, 0.53], "900 K": [0.5, 0.5, 0.5, 0.55]}, "seebeck_mass_in_electron_masses": {"300 K": [1.2, 1.2, 1.2, 1.3], "600 K": [1.2, 1.2, 1.2, 1.3], "900 K": [1.3, 1.3, 1.3, 1.3]}, "highest_power_factor_over_relaxation_time_1e10_W_per_m_K2_s": {"300 K": 13, "600 K": 34, "900 K": 60}, "doping_at_that_power_factor_per_cm3": {"300 K": 1e+20, "600 K": 3e+20, "900 K": 6e+20}, "seebeck_coefficient_at_that_power_factor_microvolt_per_K": {"300 K": -136, "600 K": -135, "900 K": -139}, "gap_of_these_bands_eV": 0.57}, "ground_state": {"method": "r²SCAN", "program": "dft", "energy_above_hull_meV_per_atom": 0, "magnetic_order": "none"}, "notes_on_the_results": {"notes": ["The bands are r²SCAN's, corrected by a fit to HSE06's own levels at 50 k-points. Near the edges the fit misses a point that is left out of it by about 3 meV, on average.", "The bands have a gap of 0.57 eV, against a gap of 0.47 eV in r²SCAN with spin–orbit coupling.", "Within 0.3 eV of their bottom, the conduction bands have minima at X (3 valleys). Valleys with a barrier of under 15 meV between them count as one.", "The undoped crystal's own electrons and holes change the coefficient by 10 μV/K or more up to 10¹⁸ per cm³ at 600 K and up to 10¹⁹ at 900 K, and the second set's often at heavier doping and lower temperature too. Those values hang on the gap, and on giving electrons and holes the same relaxation time."]}, "run_times": {"this_property": ["r²SCAN+SOC single point with band energies, 7 runs (3 atoms, 7×7×7 k-mesh): from 9 s (bands at 10 k-points) to 24 s (bands at 87 k-points) on 4 vCPUs (AMD EPYC), summing to 1.8 min.", "Gaussian-process model of a hybrid's correction to the bands, 3 runs: 1 to 2 s each on 4 vCPUs (AMD EPYC), summing to 4 s.", "HSE06+SOC single point with band energies, 2 runs (3 atoms, 5×5×5 k-mesh, light settings): 51 s (bands at 18 k-points) and 70 s (bands at 22 k-points) on 16 vCPUs (AMD EPYC).", "BoltzTraP2, band interpolation and Boltzmann transport (3 atoms, 8 bands, 171 irreducible k-points): 25 s on 4 vCPUs (AMD EPYC).", "BoltzTraP2, band interpolation and search for valleys (3 atoms, 8 bands, 171 irreducible k-points): 39 s on 4 vCPUs (AMD EPYC).", "Together these used 44 vCPU-minutes."]}}